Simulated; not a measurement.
{"formula": "NiPd2F8", "space_group": "C2/m", "property": "Bader charges", "method": {"name": "r²SCAN+U (U = 2.4 eV on Ni), with Bader's analysis of the density", "program": "our DFT code", "known_error": "In our tests on over 100 crystals, our DFT code's and VASP's mean charges of an element differed by 0.01 e in the median, and by about 0.3 e at most, in perchlorates, where our DFT code's match a calculation with all the electrons."}, "notes": ["A Bader charge is not an oxidation state: in a salt it's usually smaller, and in an alloy it also counts how the atoms share the space.", "Our own script averages the atoms' charges, and gives any maximum of the density on a bond between two like atoms of a non-metal or metalloid to those atoms.", "The remaining notes are on the crystal's structure and ground state.", "r²SCAN+U can choose the wrong magnetic order, or give one to a crystal that really has none."], "caution": "The crystal's structure or ground state is in some doubt; see the notes after the results.", "structure": {"cell": {"a": 9.021, "b": 6.589, "c": 4.544, "beta": 93.46}, "sites": [["Ni", "2a", 0, 0, 0], ["Pd", "4i", 0.375, 0, 0.7515], ["F", "4i", 0.1608, 0, 0.7329], ["F", "4i", 0.4037, 0, 0.2492], ["F", "8j", 0.1205, 0.2059, 0.2384]], "relaxed_in": "r²SCAN+U (U = 2.4 eV on Ni)", "starting_structure": "a calculated one from the Alexandria database"}, "values": {"mean_charges_e": {"Ni": 1.56, "Pd": 1.62, "F": -0.6}, "mean_basin_volumes_Å3": {"Ni": 8.6, "Pd": 12.5, "F": 12.6}}, "ground_state": {"method": "r²SCAN+U", "program": "our DFT code", "energy_above_hull_meV_per_atom": 76, "magnetic_order": "antiferromagnetic"}, "notes_on_the_results": {"notes": ["The remaining notes are on the crystal's structure and ground state.", "The crystal has moments on Pd, which has no U, and in our tests on such compounds the gap in r²SCAN+U was typically a third of HSE06's."]}, "run_times": {"this_property": ["Our DFT code, r²SCAN+U single point with Bader charges (22 atoms, 168 k-points, spin-polarised): 89 s on 16 vCPUs (AMD EPYC)."]}}